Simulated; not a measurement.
{"formula": "PtSb2", "space_group": "Pa-3", "property": "relaxed structure and ground state", "method": {"name": "r²SCAN", "program": "dft", "spin_orbit_shift_from": {"band gap": "r²SCAN+SOC", "formation energy": "r²SCAN+SOC"}, "in_general": "The crystal is relaxed with density functional theory in a plane-wave PAW code, using r²SCAN, a meta-GGA functional, with spin. DFT starts from a learned potential's guess (PET-MAD or PET-OMat) where that lies near the starting structure, and from the starting structure too where the guess goes far. A few collinear magnetic orders are tried wherever a moment survives, and the relaxation keeps the starting symmetry unless such an order lowers it. All this is at 0 K, for perfectly ordered crystals, without zero-point energy, spin–orbit coupling, a Hubbard U or long-range dispersion forces."}, "values": {"volume_Å3_per_atom": 22.93, "density_g_per_cm3": 10.59, "formation_energy_eV_per_atom": -0.53, "cohesive_energy_eV_per_atom": 4.12, "band_gap_eV": 0.0, "formation_energy_with_spin_orbit_eV_per_atom": -0.516, "band_gap_with_spin_orbit_eV": 0.0, "magnetic_order": "none"}, "structure": {"cell": {"a": 6.504}, "sites": [["Pt", "4a", 0, 0, 0], ["Sb", "8c", 0.3754, 0.3754, 0.3754]], "relaxed_in": "r²SCAN", "starting_structure": "a measured one from the Crystallography Open Database", "before_relaxation": {"space_group": "Pa-3", "cell": {"a": 6.442}, "sites": [["Pt", "4a", 0, 0, 0], ["Sb", "8c", 0.3753, 0.3753, 0.3753]]}}, "measured": ["Measured at an unlisted temperature: a = 6.442 Å (Zeitschrift für anorganische und allgemeine Chemie, 1994; COD 9012348). The relaxed volume is 2.9% larger. In the measured cell, the relaxed fractional coordinates put every atom within 0.01 Å of its measured place."], "notes_on_the_results": {"notes": ["Relaxed PtSb₂: space group Pa-3, 12 atoms in the primitive cell, 22.93 Å³ per atom, 10.59 g/cm³", "Neighbours: Pt has 6 Sb at 2.70 Å [octahedron, angles 85 to 95°]. Sb has 3 Pt at 2.70 Å and 1 Sb at 2.81 Å.", "Formation energy: −0.530 eV per atom, from fcc Pt (space group Fm-3m) and rhombohedral Sb (space group R-3m).", "Magnetism: no moments. No lower state came from starting with parallel spins.", "Band gap (r²SCAN): none, or under 0.05 eV, as the valence and conduction bands touch or nearly do. The density of states at the Fermi level, averaged over about 0.1 eV, is 0.05 per eV per atom.", "Band gap in r²SCAN, with spin–orbit coupling: none, or at most 0.01 eV. Without it there is none, as the valence and conduction bands overlap by at least 0.02 eV. The coupling lowers the density of states at the Fermi level by 0.01 per eV per atom, to 0.04.", "In r²SCAN the coupling raises the formation energy by 0.014 eV per atom, to −0.516."]}, "run_times": {"this_calculation": ["r²SCAN single point, 5 runs (12 atoms): from 5 s (128 k-points, light settings) to 55 s (128 k-points, spin-polarised, light settings) on 4 vCPUs (Intel Xeon), summing to 2.0 min.", "r²SCAN relaxation, 2 runs (12 atoms, 4 steps): 36 s (128 k-points) and 38 s (5×5×5 k-mesh) on 4 vCPUs (Intel Xeon).", "r²SCAN single point with band energies, 2 runs (12 atoms, 250 k-points): 15 s (bands at 59 k-points) and 16 s (bands at 164 k-points) on 16 vCPUs (Intel Xeon).", "r²SCAN single point with band energies, 2 runs (12 atoms, 250 k-points): 11 s (bands at 7 k-points) and 28 s (bands at 24 k-points) on 4 vCPUs (Intel Xeon).", "r²SCAN single point with density of states (12 atoms, 5×5×5 k-mesh, 10×10×10 k-mesh for the density of states): 17 s on 16 vCPUs (Intel Xeon).", "r²SCAN+SOC single point with density of states (12 atoms, 5×5×5 k-mesh, 10×10×10 k-mesh for the density of states): 1.9 min on 16 vCPUs (Intel Xeon).", "r²SCAN+SOC single point with band energies, 2 runs (12 atoms, 5×5×5 k-mesh, bands at 10 k-points): 40 to 80 s each on 16 vCPUs (Intel Xeon).", "Together these used 90 vCPU-minutes."]}}